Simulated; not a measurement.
{"formula": "TlBiCdSe3", "space_group": "P2_1/m", "property": "Bader charges", "method": {"name": "r²SCAN+rVV10, with Bader's analysis of the density", "program": "our DFT code", "known_error": "In our tests on over 100 crystals, our DFT code's and VASP's mean charges of an element differed by 0.01 e in the median, and by about 0.3 e at most, in perchlorates, where our DFT code's match a calculation with all the electrons."}, "notes": ["A Bader charge is not an oxidation state: in a salt it's usually smaller, and in an alloy it also counts how the atoms share the space.", "Our own script averages the atoms' charges, and gives any maximum of the density on a bond between two like atoms of a non-metal or metalloid to those atoms.", "The values leave out spin–orbit coupling.", "The remaining notes are on the crystal's structure and ground state.", "Without spin–orbit coupling, the gap in r²SCAN+rVV10 of a compound of Pb, Bi or Po can be far wider than the real one, as it is in PbTe and Bi₂Te₃.", "With spin–orbit coupling a gap in r²SCAN+rVV10 is usually too narrow, so it needn't be nearer the real one than the gap without."], "values": {"mean_charges_e": {"Tl": 0.59, "Bi": 1.13, "Cd": 0.71, "Se": -0.81}, "mean_basin_volumes_Å3": {"Tl": 30.8, "Bi": 24.0, "Cd": 19.4, "Se": 33.5}}, "structure": {"cell": {"a": 8.714, "b": 4.301, "c": 9.738, "beta": 102.73}, "sites": [["Tl", "2e", 0.2006, 0.25, 0.2368], ["Bi", "2e", 0.6712, 0.25, 0.1269], ["Cd", "2e", 0.0882, 0.25, 0.6107], ["Se", "2e", 0.1042, 0.25, 0.8851], ["Se", "2e", 0.5581, 0.25, 0.8382], ["Se", "2e", 0.7753, 0.25, 0.4729]], "relaxed_in": "r²SCAN+rVV10", "starting_structure": "a calculated one from the Alexandria database"}, "ground_state": {"method": "r²SCAN+rVV10", "program": "our DFT code", "energy_above_hull_meV_per_atom": 55, "magnetic_order": "none"}, "run_times": {"this_property": ["Our DFT code, r²SCAN+rVV10 single point with Bader charges (12 atoms, 120 k-points): 18 s on 16 vCPUs (Intel Xeon)."]}}